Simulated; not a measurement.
{"formula": "Ba8Zn2Ga", "space_group": "C2/m", "property": "Bader charges", "method": {"name": "r²SCAN, with Bader's analysis of the density", "program": "our DFT code", "known_error": "In our tests on over 100 crystals, our DFT code's and VASP's mean charges of an element differed by 0.01 e in the median, and by about 0.3 e at most, in perchlorates, where our DFT code's match a calculation with all the electrons."}, "notes": ["Sites are numbered by element in the order of the structure's list, and are given only where an element's atoms differ by 0.05 e or more.", "A Bader charge is not an oxidation state: in a salt it's usually smaller, and in an alloy it also counts how the atoms share the space.", "Our own script averages the atoms' charges, and gives any maximum of the density on a bond between two like atoms of a non-metal or metalloid to those atoms.", "The remaining notes are on the crystal's structure and ground state.", "r²SCAN can give a metal moments that are too large, or that the real one lacks, and can choose the wrong order."], "caution": "Some of these results are doubtful; see the notes after them.", "values": {"mean_charges_e": null}, "structure": {"cell": {"a": 21.022, "b": 5.938, "c": 8.155, "beta": 105.05}, "sites": [["Ba", "4i", 0.0904, 0, 0.4298], ["Ba", "4i", 0.1654, 0, 0.9625], ["Ba", "4i", 0.2935, 0, 0.6721], ["Ba", "4i", 0.4622, 0, 0.1917], ["Zn", "4i", 0.3079, 0, 0.2789], ["Ga", "2a", 0, 0, 0]], "relaxed_in": "r²SCAN", "starting_structure": "a calculated one from the Alexandria database"}, "ground_state": {"method": "r²SCAN", "program": "our DFT code", "energy_above_hull_meV_per_atom": 46, "magnetic_order": "ferromagnetic"}, "notes_on_the_results": {"notes": ["A run for this analysis departs from the ground state's: a moment differs by 0.31 μB. So one of the two isn't converged, or they are in different states. For that reason its figures, which follow, don't count as the crystal's values.", "Bader charges, in e, as each element's mean: Ba +0.75, Zn −1.86 and Ga −2.25.", "Where an element's atoms differ, their charges by site are: Ba1 +0.67, Ba2 +0.86, Ba3 +0.71 and Ba4 +0.74.", "The atoms' regions have mean volumes, in Å³, of: Ba 40.7, Zn 52.9 and Ga 60.0."]}, "run_times": {"this_property": ["Our DFT code, r²SCAN single point with Bader charges, 2 runs (11 atoms, 240 k-points, spin-polarised): 4.5 to 6.0 min each on 16 vCPUs."]}}